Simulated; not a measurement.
{"formula": "CuMn2(PO4)3", "space_group": "P-1", "property": "lattice thermal conductivity", "of": {"temperature_K": 300}, "method": {"name": "the phonons' Boltzmann equation with three-phonon, four-phonon and isotope scattering but none by spins, and wave-like tunnelling between branches, on forces from r²SCAN+U", "program": "The DFT code, phono3py 4.13 and FourPhonon 1.3, with our own scripts for the force constants", "known_error": "In our test of r²SCAN near 300 K on 7 crystals with such strongly damped phonons, it was typically a factor of 1.4 from the measured value, and mostly too low. None of those was a metal or a magnet, or held hydrogen."}, "notes": ["The crystal is taken as perfectly ordered, and any mixing of its elements on one kind of site, as in a solid solution, would usually lower the conductivity, and greatly if their masses differ widely.", "The conductivity is a mean over directions, for the perfect lattice as it is at 0 K, whether or not that survives to this temperature.", "The force constants were fitted to the forces in 142 randomly displaced supercells, with Born charges found by perturbation theory with PBEsol+U, on the crystal as relaxed in that, with a U of 7 eV on Cu and 3.9 eV on Mn.", "The forces are those of the ferrimagnetic state that was calculated, at 0 K. Heat that the spins carry is left out, and so is their scattering of phonons. That scattering would lower the lattice's part, above all where the spins are disordered. In our test at 300 K, MnF₂, MnO and MnTe, and NiO and Fe₂O₃ with a U, came out at 0.7 to 1.4 times their measured conductivities, but Cr₂O₃ at 3.4 times.", "The strongest bonds set the cubic forces' share, which says little of a loosely held atom.", "The carriers' medians are weighted by the heat that each mode carries, and that of the free path needn't be the product of the other two. These medians follow whichever modes still carry the heat, so more scattering can raise them.", "Branches are counted from the lowest at each wavevector.", "The phonons' mesh has 125 wavevectors, and a listed mode's share of the heat is that of all its equivalent wavevectors together. The modes nearest Γ also stand for the longer waves that the mesh misses, so their shares, and those of the lowest frequencies, depend on the mesh. The four-phonon rates are sampled at random, so the lifetime and share of a mode that is scattered mostly that way can be far off.", "Tunnelling between branches is in the conductivity, and is left out of the shares of the heat and of the medians.", "An element's sites are numbered in the order in which the structure lists them.", "The heat capacity and the diffusivity too are the vibrations' alone.", "Wavevectors q are in the reciprocal axes of the conventional cell.", "The remaining notes are on the crystal's structure and ground state.", "r²SCAN binds monovalent Cu in oxides too weakly against divalent Cu and the metal, by about 0.1 eV for each Cu atom in our test against measurement. So it makes Cu₂O unstable against CuO and Cu, though the real one is stable.", "r²SCAN+U can choose the wrong magnetic order, or give one to a crystal that really has none.", "With a U, an order of the d orbitals can distort a crystal far more than it really does."], "caution": "Some of these results are doubtful; see the notes after them.", "values": {"conductivity_W_per_m_K": 1.6, "conductivity_by_axis_W_per_m_K": {"a": 1.8, "b": 1.8, "c": 1.6}, "principal_conductivities_W_per_m_K": [1.2, 1.7, 2.0], "isotopically_pure_conductivity_W_per_m_K": 1.6, "conductivity_in_100_nm_grains_W_per_m_K": 1.6, "conductivity_by_axis_within_one_100_nm_grain_W_per_m_K": {"a": 1.7, "b": 1.8, "c": 1.6}, "frequency_below_which_heat_is_carried_in_100_nm_grains_cm-1": {"50%": 105, "90%": 364}, "percent_of_heat_by_the_lowest_three_branches_in_100_nm_grains": 39, "lattice_thermal_diffusivity_mm2_per_s": 0.69, "isochoric_heat_capacity_MJ_per_m3_K": 2.35, "heat_carriers": {"median_free_path_nm": 1.9, "median_speed_km_per_s": 2.0, "median_lifetime_ps": 1.1, "percent_of_heat_capacity_that_carries_half_the_heat": 2.8}, "frequency_below_which_heat_is_carried_cm-1": {"50%": 92, "90%": 351}, "percent_of_heat_by_frequency_cm-1": {"0 to 100": 52, "100 to 200": 21, "200 to 300": 12, "300 to 400": 8, "400 to 500": 3, "500 to 600": 3, "over 600": 2}, "percent_of_heat_by_branch": {"1": 14, "2": 22, "3": 7, "4": 5, "5": 2, "6": 1, "7 to 108": 50}, "modes_that_carry_the_most_heat": [{"branch": 4, "at": "q = (1/5, 0, 0)", "equivalent_wavevectors": 2, "frequency_cm-1": 67, "speed_km_per_s": 6.3, "lifetime_ps": 2.7, "percent_of_heat": 3.7}, {"branch": 2, "at": "q = (1/5, 0, 1/5)", "equivalent_wavevectors": 2, "frequency_cm-1": 42, "speed_km_per_s": 4.2, "lifetime_ps": 6.0, "percent_of_heat": 3.6}, {"branch": 2, "at": "q = (0, 1/5, 1/5)", "equivalent_wavevectors": 2, "frequency_cm-1": 39, "speed_km_per_s": 3.8, "lifetime_ps": 6.9, "percent_of_heat": 3.5}, {"branch": 2, "at": "q = (0, 1/5, 0)", "equivalent_wavevectors": 2, "frequency_cm-1": 36, "speed_km_per_s": 3.7, "lifetime_ps": 5.6, "percent_of_heat": 2.7}, {"branch": 2, "at": "q = (1/5, −1/5, 0)", "equivalent_wavevectors": 2, "frequency_cm-1": 49, "speed_km_per_s": 4.1, "lifetime_ps": 4.6, "percent_of_heat": 2.4}, {"branch": 1, "at": "q = (1/5, 1/5, 1/5)", "equivalent_wavevectors": 2, "frequency_cm-1": 38, "speed_km_per_s": 3.3, "lifetime_ps": 6.6, "percent_of_heat": 2.4}, {"branch": 2, "at": "q = (0, 0, 1/5)", "equivalent_wavevectors": 2, "frequency_cm-1": 38, "speed_km_per_s": 3.2, "lifetime_ps": 6.4, "percent_of_heat": 2.2}, {"branch": 2, "at": "q = (1/5, 0, 0)", "equivalent_wavevectors": 2, "frequency_cm-1": 36, "speed_km_per_s": 3.5, "lifetime_ps": 4.7, "percent_of_heat": 2.0}], "heat_capacity_weighted_anharmonic_linewidth_percent_of_frequency": 4.4, "cubic_forces_at_classical_thermal_displacements_percent_of_harmonic": 14, "four_phonon_percent_of_heat_carrying_phonons_scattering": 18, "tunnelling_percent_of_conductivity": 48}, "structure": {"cell": {"a": 8.076, "b": 8.341, "c": 8.351, "alpha": 60.43, "beta": 61.3, "gamma": 87.26}, "sites": [["Cu", "1a", 0, 0, 0], ["Cu", "1e", 0.5, 0.5, 0], ["Mn", "2i", 0.0603, 0.3525, 0.2953], ["Mn", "2i", 0.4307, 0.1385, 0.7166], ["P", "2i", 0.2425, 0.0472, 0.1985], ["P", "2i", 0.2601, 0.7627, 0.7699], ["P", "2i", 0.2755, 0.4763, 0.4661], ["O", "2i", 0.0552, 0.689, 0.8366], ["O", "2i", 0.0729, 0.8843, 0.3946], ["O", "2i", 0.0945, 0.4917, 0.6326], ["O", "2i", 0.2228, 0.0931, 0.9991], ["O", "2i", 0.2365, 0.919, 0.8298], ["O", "2i", 0.2533, 0.2324, 0.1964], ["O", "2i", 0.2623, 0.4888, 0.2817], ["O", "2i", 0.2939, 0.2725, 0.5902], ["O", "2i", 0.3347, 0.6072, 0.8909], ["O", "2i", 0.392, 0.8651, 0.5234], ["O", "2i", 0.4444, 0.0147, 0.1518], ["O", "2i", 0.4547, 0.6338, 0.3488]], "relaxed_in": "r²SCAN+U (U = 1.7 eV on Mn)", "starting_structure": "a calculated one from the Alexandria database"}, "ground_state": {"method": "r²SCAN+U", "program": "dft", "energy_above_hull_meV_per_atom": 50, "magnetic_order": "ferrimagnetic", "kind_of_order_is_decided_in_this_method": false}, "notes_on_the_results": {"notes": ["The direction of the lowest principal value lies 23° from the normal to a and b.", "The conductivity would be 16% higher without four-phonon scattering, and unchanged in the relaxation-time approximation.", "Our own correction for the longest sound waves, which phono3py's mesh samples poorly, gives 8% of the conductivity.", "The grains' walls are taken to scatter every phonon. The conductivity in grains includes 0.79 W/(m K) of tunnelling, which was calculated again with the walls' scattering added to the modes' widths. The values by axis within one grain include tunnelling.", "Tunnelling isn't calculated again for the mean values without four-phonon scattering and with one isotope of each element, but is held at 0.79 W/(m K).", "By the fitted force constants, the lowest optical mode at Γ is 69 cm⁻¹, with 82% of its kinetic energy on O (19% on O11 and 13% on O8) and 13% on Mn; and the lowest mode of the waves that double the cell, at q = (0, 1/2, 1/2), is 37 cm⁻¹, with 53% of its kinetic energy on O, 22% on P (13% on P3) and 19% on Mn (12% on Mn1). Under 40 cm⁻¹ the fit can be off by tens of cm⁻¹, and can hide a weak instability. A mode can be low because its atoms are heavy, so these shares needn't show which atom is held most loosely.", "At 300 K its phonons are strongly damped. Heat then also shifts their frequencies, which is left out, and can change the value by a third or more.", "A separate calculation of its harmonic spectrum, by frozen waves, found no imaginary mode at its own wavevectors.", "The remaining notes are on the crystal's structure and ground state.", "The crystal's relaxation moved far from the starting structure.", "The crystal's relaxation began in space group R-3c with 36 atoms in the primitive cell, and didn't keep that symmetry.", "The magnetic order is undecided, since the lowest states are too close to rank with confidence.", "The crystal has moments on Cu, which has no U, and in our tests on such compounds the gap in r²SCAN+U was typically a third of HSE06's."]}, "run_times": {"this_property": ["Drawing of randomly displaced supercells: 7 s on 4 vCPUs (AMD EPYC).", "r²SCAN+U single point, 146 runs (spin-polarised): from 19 s (108 atoms, 4 k-points) to 5.2 min (180 atoms, 4 k-points) on 16 vCPUs, summing to 3.7 h.", "PBEsol+U single point, 4 runs (36 atoms, spin-polarised): from 15 s (3×3×3 k-mesh) to 88 s (192 k-points) on 16 vCPUs, summing to 2.8 min.", "PBEsol+U search for the lowest filling of the orbitals (36 atoms, 8 k-points, spin-polarised, light settings): 33 s on 4 vCPUs (Intel Xeon).", "PBEsol+U relaxation (36 atoms, 48 k-points, spin-polarised, 8 steps): 61 s on 16 vCPUs (AMD EPYC).", "PBEsol+U single point with band energies, 2 runs (36 atoms, 5×5×5 k-mesh, spin-polarised): 51 s (bands at 66 k-points) and 2.6 min (bands at 232 k-points) on 16 vCPUs (Intel Xeon).", "PBEsol+U DFPT permittivity and Born charges with their ground state (36 atoms, 4×4×4 k-mesh, further k-points of its own for the field's response, spin-polarised): 5.2 min on 16 vCPUs (Intel Xeon).", "phono3py and FourPhonon, phonon Boltzmann transport with three-phonon scattering and randomly sampled four-phonon processes, after a fit of force constants to given forces (36 atoms, 125 three-phonon q-points): 38 min on 32 vCPUs (AMD EPYC).", "Together these used 83 vCPU-hours."]}}